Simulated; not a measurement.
{"subject": "A step of wet etching: the As–O bond of As(OH)₂–OAs(OH)₂, attacked in water by H₂O₂, keeping its O–O bond, with 3 further water molecules", "context": "The cluster is a free molecule that stands for one site of the native oxide of a III–V compound of As, with no lattice to hold it. The etchant is met in peroxide baths. Clusters and etchants are crossed systematically, so this needn't be a workable etch, and one step's rate isn't a film's etch rate.", "cluster_smiles": "O[As](O)[O:2][As:1](O)O", "etchant_smiles": "[OH:3]O", "numbered_atoms": "1 is the centre, 2 leaves it, and 3 or an atom like it attacks. Protons on N, O, S and halogens are free to move, so the names are of the starting forms.", "total_charge": 0, "method": {"search": "A learned potential (OrbMol-v2), with a correction for the solvent that we fitted to DFT, searched at random for the complexes, intermediates and saddles, with protons passing directly or by way of the other molecules. It kept only paths on which the named etchant breaks the named bond, though a water may bind the centre too, and which leave the cluster's other bonds whole. So an attack by another of the molecules, on another bond or on a capping group may be faster. Most of that search ran on a quicker network that we taught to copy the potential, which then refined the lowest. All structures are closed shells, so no path by way of radicals, or of the solid's own electrons and holes, was searched.", "structures_and_vibrations": "B3LYP-D4 in PySCF, in a C-PCM continuum of water with SMD's radii (but at least 2 Å for metals), then converged the lowest candidates, followed each saddle downhill to both its ends by relaxations in short steps, and gave the vibrations, by differences of its forces. Its basis is def2-SVP on H to F, and def2-TZVP on heavier atoms without the main groups' f functions, with diffuse functions on N, chalcogens and halogens. Every structure, vibration and energy here is from DFT or beyond. ", "energies": "Final energies are single points by PySCF, in the def2-TZVPD basis with density fitting, in SMD's continuum of water at 25 °C, with SMD18's radii for Br and I and at least 2 Å for each metal. Elements past Kr have def2's scalar-relativistic core potentials, and there is no other relativity, no spin–orbit coupling and no counterpoise correction. The second continuum is C-PCM, with 1.2 times the van der Waals radii (1.32 Å for H, and at least 2.4 Å for metals) and no surface tensions. The values in a vacuum are on the same structures. There most ions with two or more negative charges don't bind their last electrons, which only the basis holds in. CCSD(T) is a composite estimate of its basis limit in a vacuum, with ωB97M-V's solvation energy added: Hartree–Fock in quadruple zeta, MP2's correlation extrapolated from triple and quadruple zeta (both by PySCF), and Psi4's DLPNO-CCSD(T) less its local MP2 in triple zeta, with its normal cut-offs, but for a tight one on pairs and looser ones on triples. The bases are jun-cc-pV(n+d)Z for H, B to F and Al to Cl, cc-pwCVnZ for the d block, and aug-cc-pwCVnZ less its highest diffuse shell for the heavier p block, with core potentials from Cu on. The d block's outer cores and the heavier p block's d shells are correlated, and other cores are frozen. On 14 small reactions of ours, the local approximation was 0.014 eV (0.6% of their mean size) from canonical CCSD(T) on average, and at most 0.04 eV (3%), and bound every complex a little too weakly.", "charges_and_bond_orders": "Charges, Wiberg's bond orders (both in intrinsic atomic orbitals) and frontier levels are ωB97M-V's in SMD. Atoms are numbered by their lines in that point's own structure, and angles are in degrees.", "free_energies": "A free energy adds to each method's energy the zero-point and thermal terms of a rigid rotor and harmonic oscillator, with Grimme's free-rotor entropy for soft modes, at 1 mol/L. Each state is the lowest arrangement that was found for it, with no symmetry number or entropy of conformers, so values are for one bond. Changes of conformer and of hydrogen bonds, the moves of protons away from an intermediate's centre or within the reactants' and products' complexes, and a metal's uptake of water are all taken to be fast.", "barriers_and_rates": "The barrier is the largest rise in free energy along the path, from the separate reactants, their complex, or any intermediate that is reached before that rise's top. B3LYP-D4, with estimated thermal terms, judges which minima off the path are so reached. But where such a minimum seemed deep enough to raise the barrier, and its way in lay within about 30 kJ/mol of that top, ωB97M-V at 25 °C settles it for all methods. Every method's barrier is along the path that is lowest by ωB97M-V, which needn't be its own lowest. Rates are Eyring's, with no tunnelling or recrossing. The continuum is that of pure water at 25 °C at every temperature, which is a rough stand-in for a hot or concentrated bath, and its own entropy is counted in the energy. Bringing molecules together costs a gas's entropy here, so a barrier from the separate reactants probably grows too fast with temperature, by roughly 15 kJ/mol in 100 K, and these rates give no reliable activation energy."}, "known_errors": "These calculations missed their check against measurements, in every method. On 31 measured rates of molecules in water, ωB97M-V's barriers are 13 kJ/mol (17%) off on average, which is over a hundredfold in rate. It orders 49 of 53 clearly different pairs of molecules' rates rightly, but its differences are about as far off as the measured ones are large. Against 19 etch rates of Si, Ge and their compounds, each taken as one site's barrier, it's 27 kJ/mol (30%) off, and orders only 16 of 21 clear pairs rightly, so it doesn't predict selectivities. Its 22 activation energies are 30 kJ/mol (51%) too low on average. No molecule tested an oxidation, fluoride's attack on Si, or any bond of Si or Ge but Si–O, and nothing tested HfO₂, ZrO₂, a low-k film or any III–V compound but AlN. In our own tests, three new searches in place of the one, with an earlier and less thorough way of following them up, moved 102 barriers by 4 kJ/mol (6%) on average, 13 of them by over 10, and by at most 26. Converging and vibrating the structures again in a triple-zeta basis on every atom moved 21 smaller cases' barriers by 1.2 kJ/mol (1.4%) on average, and by at most 4. The forces leave out the grid's response. Adding it, on a finer grid, moved 34 structures' free energies by 0.3 kJ/mol on average (0.4% of a typical barrier), and by at most 3.", "separate_reactants": {"about": "The zero of every level is the cluster alone at 1 mol/L, and the etchant together with its waters at 1 mol/L, each in the continuum.", "cluster": {"centre": "As5", "centre's_charge": 1.36, "centre's_neighbours": [{"atoms": "As5–O4", "group": "O(As), which leaves", "length_ang": 1.821, "bond_order": 0.78, "charge": -0.9, "hydrogen_bonds_accepted": 0}, {"atoms": "As5–O6", "group": "OH", "length_ang": 1.848, "bond_order": 0.74, "charge": -0.83, "hydrogen_bonds_accepted": 1, "angle_from_the_leaving_atom": 98}, {"atoms": "As5–O7", "group": "OH", "length_ang": 1.797, "bond_order": 0.83, "charge": -0.86, "hydrogen_bonds_accepted": 0, "angle_from_the_leaving_atom": 99}], "highest_filled_eV": -9.56, "lowest_empty_eV": 1.063}, "etchant_with_its_waters": {"molecules": "H₂O₂ + 3 H₂O", "highest_filled_eV": -10.452}}, "mechanism": "direct: no adduct of the new group was found to lie on the path", "lowest_path_found": [{"point": "the reactants' complex", "molecules": "As₂H₄O₅ + H₂O₂ + 3 H₂O", "free_energy_at_25_C_kJ_per_mol": {"ωB97M-V": 17.7, "PBE0-D3(BJ)": 12.1, "r²SCAN-D4": 6.0, "LC-ωPBE-D3(BJ)": 20.5, "ωB97M-V in C-PCM": 14.6}, "energy_without_thermal_terms_by_ωB97M-V_kJ_per_mol": -47.5, "centre": "As5", "centre's_charge": 1.36, "centre's_neighbours": [{"atoms": "As5–O4", "group": "O(As), which leaves", "length_ang": 1.844, "bond_order": 0.72, "charge": -0.87, "hydrogen_bonds_accepted": 1}, {"atoms": "As5–O6", "group": "OH", "length_ang": 1.826, "bond_order": 0.77, "charge": -0.84, "hydrogen_bonds_accepted": 1, "angle_from_the_leaving_atom": 96}, {"atoms": "As5–O7", "group": "OH", "length_ang": 1.788, "bond_order": 0.86, "charge": -0.85, "hydrogen_bonds_accepted": 0, "angle_from_the_leaving_atom": 96}]}, {"point": "saddle 1", "what": "Between the two ends of its descents, As5–O9 forms, As5–O4 breaks and H18 moves from O9 to O11.", "unstable_mode_per_cm": "561i", "that_mode_mostly_changes": ["O11–H18", "O9–H18"], "free_energy_at_25_C_kJ_per_mol": {"ωB97M-V": 88.5, "PBE0-D3(BJ)": 79.5, "r²SCAN-D4": 62.7, "LC-ωPBE-D3(BJ)": 89.3, "ωB97M-V in C-PCM": 85.7}, "energy_without_thermal_terms_by_ωB97M-V_kJ_per_mol": 44.0, "centre": "As5", "centre's_charge": 1.34, "centre's_neighbours": [{"atoms": "As5–O4", "group": "OH(As), which leaves", "length_ang": 2.793, "bond_order": 0.08, "charge": -0.83, "hydrogen_bonds_accepted": 0}, {"atoms": "As5–O6", "group": "OH", "length_ang": 1.836, "bond_order": 0.76, "charge": -0.81, "hydrogen_bonds_accepted": 1, "angle_from_the_leaving_atom": 85}, {"atoms": "As5–O7", "group": "O", "length_ang": 1.7, "bond_order": 1.11, "charge": -0.95, "hydrogen_bonds_accepted": 3, "angle_from_the_leaving_atom": 87}, {"atoms": "As5–O9", "group": "OH(O)", "length_ang": 2.135, "bond_order": 0.41, "charge": -0.41, "hydrogen_bonds_accepted": 0, "angle_from_the_leaving_atom": 174}], "other_changing_bonds": [{"atoms": "O9–H18", "length_ang": 1.2, "bond_order": 0.43}, {"atoms": "O11–H18", "length_ang": 1.223, "bond_order": 0.41}]}, {"point": "the products' complex", "molecules": "AsH₃O₄ + AsH₃O₃ + 3 H₂O", "free_energy_at_25_C_kJ_per_mol": {"ωB97M-V": 26.1, "PBE0-D3(BJ)": 21.5, "r²SCAN-D4": 12.9, "LC-ωPBE-D3(BJ)": 29.5, "ωB97M-V in C-PCM": 26.9}, "energy_without_thermal_terms_by_ωB97M-V_kJ_per_mol": -29.8, "centre": "As5", "centre's_charge": 1.39, "centre's_neighbours": [{"atoms": "As5–O4", "group": "OH(As), which leaves", "length_ang": 4.032, "bond_order": 0, "charge": -0.81, "hydrogen_bonds_accepted": 1}, {"atoms": "As5–O6", "group": "OH", "length_ang": 1.809, "bond_order": 0.81, "charge": -0.81, "hydrogen_bonds_accepted": 1}, {"atoms": "As5–O7", "group": "OH", "length_ang": 1.805, "bond_order": 0.81, "charge": -0.82, "hydrogen_bonds_accepted": 1}, {"atoms": "As5–O8", "group": "O(O)", "length_ang": 1.873, "bond_order": 0.69, "charge": -0.52, "hydrogen_bonds_accepted": 0}]}], "barrier": {"at_25_C_kJ_per_mol": {"ωB97M-V": 88.5, "PBE0-D3(BJ)": 79.5, "r²SCAN-D4": 62.7, "LC-ωPBE-D3(BJ)": 89.3, "ωB97M-V in C-PCM": 85.7}, "range_over_the_methods_kJ_per_mol": 26.6, "that_range_as_percent_of_ωB97M-V's_barrier": 30, "by_ωB97M-V_it_runs": "from the separate reactants to saddle 1", "its_parts_by_ωB97M-V_kJ_per_mol": {"energy_in_a_vacuum": 2.5, "the_continuum": 41.5, "zero_point_energy": -6.5, "thermal_enthalpy": 0.5, "minus_T_times_entropy": 50.5}, "the_same_rise_by_the_structures'_B3LYP-D4_kJ_per_mol": 75.1}, "rates": [{"celsius": 25, "barrier_by_ωB97M-V_kJ_per_mol": 88.5, "log10_of_the_rate_per_second_with_1_mol_per_L_of_etchant": {"ωB97M-V": -2.7, "PBE0-D3(BJ)": -1.1, "r²SCAN-D4": 1.8, "LC-ωPBE-D3(BJ)": -2.8, "ωB97M-V in C-PCM": -2.2}, "log10_of_the_dilute_rate_constant_from_the_separate_reactants_by_ωB97M-V_L_per_mol_s": -2.7}, {"celsius": 80, "barrier_by_ωB97M-V_kJ_per_mol": 98.8, "log10_of_the_rate_per_second_with_1_mol_per_L_of_etchant": {"ωB97M-V": -1.7, "PBE0-D3(BJ)": -0.4, "r²SCAN-D4": 2.1, "LC-ωPBE-D3(BJ)": -1.9, "ωB97M-V in C-PCM": -1.3}}], "another_path": {"mechanism": "associative: the centre takes a new group, and the bond breaks afterwards", "points": ["the reactants' complex", {"point": "saddle 2", "what": "Between the two ends of its descents, As5–O9 forms and H13 moves from O9 to O1.", "unstable_mode_per_cm": "153i", "that_mode_mostly_changes": ["O9–H13", "O1–H13", "As5–O9"], "free_energy_at_25_C_kJ_per_mol": {"ωB97M-V": 101.1, "PBE0-D3(BJ)": 91.0, "r²SCAN-D4": 75.7, "LC-ωPBE-D3(BJ)": 106.3, "ωB97M-V in C-PCM": 101.6}, "energy_without_thermal_terms_by_ωB97M-V_kJ_per_mol": 51.3, "note": "By ωB97M-V, with the thermal terms, it lies under a neighbouring minimum, and so is no barrier from that side.", "centre": "As5", "centre's_charge": 1.37, "centre's_neighbours": [{"atoms": "As5–O4", "group": "OH(As), which leaves", "length_ang": 1.95, "bond_order": 0.58, "charge": -0.75, "hydrogen_bonds_accepted": 0}, {"atoms": "As5–O6", "group": "OH", "length_ang": 1.786, "bond_order": 0.86, "charge": -0.85, "hydrogen_bonds_accepted": 0, "angle_from_the_leaving_atom": 97}, {"atoms": "As5–O7", "group": "OH", "length_ang": 1.851, "bond_order": 0.73, "charge": -0.83, "hydrogen_bonds_accepted": 1, "angle_from_the_leaving_atom": 92}, {"atoms": "As5–O9", "group": "O(O)", "length_ang": 2.521, "bond_order": 0.17, "charge": -0.57, "hydrogen_bonds_accepted": 1, "angle_from_the_leaving_atom": 89}], "other_changing_bonds": [{"atoms": "O1–H13", "length_ang": 1.108, "bond_order": 0.54}, {"atoms": "O9–H13", "length_ang": 1.344, "bond_order": 0.31}]}, {"point": "intermediate 1", "what": "an adduct", "molecules": "As₂H₆O₇ + 3 H₂O", "free_energy_at_25_C_kJ_per_mol": {"ωB97M-V": 106.2, "PBE0-D3(BJ)": 96.6, "r²SCAN-D4": 81.4, "LC-ωPBE-D3(BJ)": 112.7, "ωB97M-V in C-PCM": 105.9}, "energy_without_thermal_terms_by_ωB97M-V_kJ_per_mol": 50.6, "centre": "As5", "centre's_charge": 1.36, "centre's_neighbours": [{"atoms": "As5–O4", "group": "OH(As), which leaves", "length_ang": 1.969, "bond_order": 0.56, "charge": -0.75, "hydrogen_bonds_accepted": 0}, {"atoms": "As5–O6", "group": "OH", "length_ang": 1.787, "bond_order": 0.86, "charge": -0.85, "hydrogen_bonds_accepted": 0, "angle_from_the_leaving_atom": 97}, {"atoms": "As5–O7", "group": "OH", "length_ang": 1.875, "bond_order": 0.69, "charge": -0.84, "hydrogen_bonds_accepted": 1, "angle_from_the_leaving_atom": 90}, {"atoms": "As5–O9", "group": "O(O)", "length_ang": 2.364, "bond_order": 0.26, "charge": -0.57, "hydrogen_bonds_accepted": 1, "angle_from_the_leaving_atom": 88}]}, {"point": "saddle 3", "what": "Between the two ends of its descents, H18 moves from O4 to O11.", "unstable_mode_per_cm": "641i", "that_mode_mostly_changes": ["O11–H18", "O4–H18"], "free_energy_at_25_C_kJ_per_mol": {"ωB97M-V": 104.5, "PBE0-D3(BJ)": 90.7, "r²SCAN-D4": 73.7, "LC-ωPBE-D3(BJ)": 107.1, "ωB97M-V in C-PCM": 104.1}, "energy_without_thermal_terms_by_ωB97M-V_kJ_per_mol": 55.3, "note": "By ωB97M-V, with the thermal terms, it lies under a neighbouring minimum, and so is no barrier from that side.", "centre": "As5", "centre's_charge": 1.34, "centre's_neighbours": [{"atoms": "As5–O4", "group": "OH(As), which leaves", "length_ang": 1.924, "bond_order": 0.62, "charge": -0.79, "hydrogen_bonds_accepted": 0}, {"atoms": "As5–O6", "group": "OH", "length_ang": 1.795, "bond_order": 0.84, "charge": -0.86, "hydrogen_bonds_accepted": 0, "angle_from_the_leaving_atom": 97}, {"atoms": "As5–O7", "group": "OH", "length_ang": 1.882, "bond_order": 0.68, "charge": -0.84, "hydrogen_bonds_accepted": 1, "angle_from_the_leaving_atom": 91}, {"atoms": "As5–O9", "group": "O(O)", "length_ang": 2.39, "bond_order": 0.24, "charge": -0.58, "hydrogen_bonds_accepted": 1, "angle_from_the_leaving_atom": 90}], "other_changing_bonds": [{"atoms": "O4–H18", "length_ang": 1.181, "bond_order": 0.46}, {"atoms": "O11–H18", "length_ang": 1.246, "bond_order": 0.38}]}, {"point": "intermediate 2", "what": "an adduct", "molecules": "As₂H₅O₇⁻ + H₃O⁺ + 2 H₂O", "free_energy_at_25_C_kJ_per_mol": {"ωB97M-V": 101.6, "PBE0-D3(BJ)": 87.1, "r²SCAN-D4": 70.9, "LC-ωPBE-D3(BJ)": 103.4, "ωB97M-V in C-PCM": 91.3}, "energy_without_thermal_terms_by_ωB97M-V_kJ_per_mol": 40.4, "centre": "As5", "centre's_charge": 1.32, "centre's_neighbours": [{"atoms": "As5–O4", "group": "O(As), which leaves", "length_ang": 2.197, "bond_order": 0.35, "charge": -0.94, "hydrogen_bonds_accepted": 1}, {"atoms": "As5–O6", "group": "OH", "length_ang": 1.874, "bond_order": 0.68, "charge": -0.77, "hydrogen_bonds_accepted": 2, "angle_from_the_leaving_atom": 85}, {"atoms": "As5–O7", "group": "OH", "length_ang": 1.807, "bond_order": 0.81, "charge": -0.87, "hydrogen_bonds_accepted": 0, "angle_from_the_leaving_atom": 91}, {"atoms": "As5–O9", "group": "O(O)", "length_ang": 1.969, "bond_order": 0.57, "charge": -0.56, "hydrogen_bonds_accepted": 0, "angle_from_the_leaving_atom": 173}]}, {"point": "saddle 4", "what": "Between the two ends of its descents, As5–O4 breaks, H21 moves from O11 to O4 and H24 moves from O12 to O11.", "unstable_mode_per_cm": "665i", "that_mode_mostly_changes": ["O11–H24", "O12–H24"], "free_energy_at_25_C_kJ_per_mol": {"ωB97M-V": 92.1, "PBE0-D3(BJ)": 76.2, "r²SCAN-D4": 58.9, "LC-ωPBE-D3(BJ)": 91.5, "ωB97M-V in C-PCM": 79.9}, "energy_without_thermal_terms_by_ωB97M-V_kJ_per_mol": 42.4, "note": "By ωB97M-V, with the thermal terms, it lies under a neighbouring minimum, and so is no barrier from that side.", "centre": "As5", "centre's_charge": 1.33, "centre's_neighbours": [{"atoms": "As5–O4", "group": "O(As), which leaves", "length_ang": 2.346, "bond_order": 0.26, "charge": -0.95, "hydrogen_bonds_accepted": 1}, {"atoms": "As5–O6", "group": "OH", "length_ang": 1.865, "bond_order": 0.7, "charge": -0.78, "hydrogen_bonds_accepted": 2, "angle_from_the_leaving_atom": 85}, {"atoms": "As5–O7", "group": "OH", "length_ang": 1.804, "bond_order": 0.82, "charge": -0.86, "hydrogen_bonds_accepted": 0, "angle_from_the_leaving_atom": 89}, {"atoms": "As5–O9", "group": "O(O)", "length_ang": 1.923, "bond_order": 0.63, "charge": -0.53, "hydrogen_bonds_accepted": 0, "angle_from_the_leaving_atom": 175}], "other_changing_bonds": [{"atoms": "O4–H21", "length_ang": 1.461, "bond_order": 0.24}, {"atoms": "O11–H21", "length_ang": 1.054, "bond_order": 0.6}, {"atoms": "O11–H24", "length_ang": 1.223, "bond_order": 0.41}, {"atoms": "O12–H24", "length_ang": 1.198, "bond_order": 0.43}], "other_imaginary_modes_counted_as_real_per_cm": ["10i"]}, "the products' complex"], "barrier_at_25_C_kJ_per_mol": {"ωB97M-V": 106.2, "PBE0-D3(BJ)": 96.6, "r²SCAN-D4": 81.4, "LC-ωPBE-D3(BJ)": 112.7, "ωB97M-V in C-PCM": 105.9}}, "net_reaction": {"about": "That bond's reaction with the neutral reagent, between separate molecules in the continuum with no explicit water, each at 1 mol/L but for water, which is pure. Against eight measured equilibria, ωB97M-V's net reactions are 28 kJ/mol (109%) too favourable for the four in which HF replaces a borate's OH, and 6 (47%) off on average for the rest.", "smiles": "OO + O[As](O)O[As](O)O >> OO[As](O)O + O[As](O)O", "free_energy_at_25_C_kJ_per_mol": {"ωB97M-V": -2.8, "PBE0-D3(BJ)": -1.6, "r²SCAN-D4": -10.8, "LC-ωPBE-D3(BJ)": 0.7, "CCSD(T)": -2.2, "ωB97M-V in C-PCM": 2.3}, "energy_without_thermal_terms_by_ωB97M-V_kJ_per_mol": 14.6}, "other_saddles_or_held_points": {"about": "These are the structures' own B3LYP-D4 energies, with no thermal terms, above the reactants' complex. None is on the paths above.", "list": [{"between": ["the reactants' complex", "a side reaction's product"], "is_a_saddle": true, "energy_kJ_per_mol": 76.6, "changing_bonds_ang": ["O–H 1.17", "As–O 2.74", "O–H 1.53", "O–H 1.26", "O–H 1.03"]}, {"between": ["intermediate 2", "a side reaction's product"], "is_a_saddle": true, "energy_kJ_per_mol": 80.1, "changing_bonds_ang": ["O–H 1.65", "O–H 1.24", "O–H 1.19"]}, {"between": ["intermediate 2", "an adduct"], "is_a_saddle": true, "energy_kJ_per_mol": 80.2, "changing_bonds_ang": ["O–H 1.20", "O–H 1.22"]}, {"between": ["the products' complex", "an adduct"], "is_a_saddle": true, "energy_kJ_per_mol": 85.7, "changing_bonds_ang": ["O–H 1.20", "O–As 2.31", "O–H 1.21"]}]}, "starts_in_the_search": 9359, "series": ["M(OH)₂–OM(OH)₂, in which what changes is the element M", "As(OH)₂–OAs(OH)₂ with each etchant"], "structures_ang": {"the separate cluster": ["O -0.747 1.045 1.390", "As 0.690 1.654 0.398", "O 1.780 0.318 0.911", "O 0.170 0.983 -1.211", "As -0.522 -0.645 -1.642", "O 0.636 -1.676 -0.636", "O -1.847 -0.708 -0.430", "H -1.339 1.792 1.585", "H 1.476 -0.529 0.504", "H 1.302 -2.069 -1.226", "H -1.599 -0.164 0.357"], "the reactants' complex": ["O 0.895 -1.228 2.237", "As 2.029 -1.515 0.882", "O 1.002 -2.647 -0.150", "O 1.536 -0.044 -0.065", "As 1.471 0.124 -1.900", "O -0.333 0.393 -1.996", "O 1.892 1.860 -1.949", "O 1.361 2.236 1.368", "O 0.852 3.079 0.314", "O -1.600 -0.372 1.444", "O -1.463 -1.838 -0.854", "O -1.514 1.983 -0.081", "H -0.005 -0.917 1.949", "H 1.285 -3.568 -0.015", "H -0.803 -0.444 -1.752", "H 1.504 2.369 -1.191", "H 1.475 1.362 0.902", "H -0.104 2.770 0.232", "H -2.316 -0.601 2.056", "H -1.728 -0.950 0.651", "H -0.608 -2.284 -0.625", "H -2.054 -2.524 -1.198", "H -1.630 1.275 0.592", "H -1.143 1.483 -0.848"], "saddle 1": ["O 3.142 0.688 -1.445", "As 3.422 1.577 0.086", "O 2.528 0.533 1.267", "O 2.058 2.771 -0.254", "As -0.379 1.545 -0.855", "O -0.200 0.774 0.802", "O 0.513 0.411 -1.756", "O -1.973 -0.146 -2.578", "O -2.137 0.401 -1.253", "O 0.492 -2.063 -0.683", "O -2.047 -1.665 0.002", "O -2.255 -1.045 2.602", "H 2.160 0.564 -1.610", "H 1.554 0.544 1.100", "H -0.543 1.381 1.480", "H 1.963 3.387 0.492", "H -0.982 -0.202 -2.630", "H -2.127 -0.593 -0.579", "H 1.103 -2.061 0.070", "H 0.567 -1.149 -1.075", "H -2.121 -1.480 0.980", "H -1.094 -1.930 -0.166", "H -2.143 -1.784 3.222", "H -1.501 -0.458 2.779"], "the products' complex": ["O -2.725 0.818 1.090", "As -1.339 1.818 0.405", "O -0.103 0.878 1.312", "O -1.224 1.016 -1.220", "As 2.487 -0.560 -1.193", "O 3.574 -0.190 0.204", "O 1.185 -1.068 -0.052", "O 2.021 1.248 -1.341", "O 1.126 1.385 -2.472", "O 2.492 1.745 2.020", "O -1.168 -1.725 -1.152", "O -2.880 -1.904 0.905", "H -3.569 1.279 0.943", "H 0.329 0.155 0.780", "H 4.482 -0.038 -0.111", "H 0.410 -1.448 -0.545", "H -1.262 0.023 -1.192", "H 0.232 1.293 -2.037", "H 2.942 1.119 1.418", "H 1.543 1.576 1.842", "H -1.401 -2.266 -1.921", "H -1.817 -1.944 -0.430", "H -2.489 -2.286 1.706", "H -2.846 -0.925 1.043"], "saddle 2": ["O -0.102 3.450 -0.393", "As 0.608 2.388 0.786", "O -0.971 1.728 1.407", "O 0.946 0.898 -0.435", "As 0.192 0.483 -2.184", "O -1.089 -0.630 -1.625", "O 1.284 -0.999 -2.377", "O -2.592 1.455 -0.762", "O -1.676 2.104 -1.694", "O 1.183 -3.126 -0.677", "O 1.497 -1.070 1.094", "O -0.587 -0.577 2.876", "H -0.865 2.907 -0.986", "H -0.832 0.935 1.983", "H -1.835 -0.076 -1.285", "H 2.115 -0.741 -2.810", "H -2.114 1.524 0.107", "H 1.186 0.057 0.131", "H 1.260 -2.433 -1.378", "H 1.964 -3.690 -0.788", "H 0.767 -1.031 1.752", "H 1.374 -1.906 0.582", "H -1.357 -1.168 2.864", "H -0.358 -0.481 3.814"], "intermediate 1": ["O -0.205 3.469 -0.363", "As 0.523 2.398 0.818", "O -1.045 1.693 1.408", "O 0.918 0.961 -0.413", "As 0.178 0.500 -2.179", "O -0.994 -0.731 -1.626", "O 1.410 -0.904 -2.344", "O -2.586 1.277 -0.790", "O -1.652 1.921 -1.706", "O 1.620 -3.027 -0.681", "O 1.602 -0.967 1.108", "O -0.574 -0.632 2.818", "H -0.880 2.918 -0.950", "H -0.888 0.894 1.973", "H -1.779 -0.243 -1.275", "H 2.212 -0.573 -2.779", "H -2.142 1.396 0.092", "H 1.221 0.134 0.145", "H 1.530 -2.316 -1.366", "H 0.805 -3.547 -0.749", "H 0.851 -0.989 1.742", "H 1.562 -1.809 0.591", "H -1.304 -1.269 2.759", "H -0.383 -0.555 3.766"], "saddle 3": ["O -0.192 3.465 -0.398", "As 0.556 2.381 0.766", "O -1.022 1.723 1.414", "O 0.898 0.922 -0.397", "As 0.198 0.509 -2.142", "O -0.986 -0.736 -1.622", "O 1.423 -0.906 -2.343", "O -2.592 1.271 -0.762", "O -1.683 1.917 -1.705", "O 1.629 -2.961 -0.634", "O 1.511 -0.924 1.050", "O -0.556 -0.656 2.791", "H -0.883 2.920 -0.966", "H -0.865 0.919 1.967", "H -1.768 -0.250 -1.262", "H 2.224 -0.571 -2.780", "H -2.132 1.404 0.109", "H 1.209 -0.007 0.262", "H 1.549 -2.282 -1.357", "H 0.828 -3.504 -0.704", "H 0.772 -0.961 1.709", "H 1.510 -1.781 0.532", "H -1.293 -1.286 2.735", "H -0.332 -0.609 3.735"], "intermediate 2": ["O -0.941 1.462 2.724", "As -1.482 1.593 0.945", "O -1.863 -0.200 0.699", "O 0.157 1.635 0.347", "As 1.843 0.271 0.701", "O 0.690 -1.060 0.059", "O 1.405 0.122 2.448", "O 2.689 -2.423 1.388", "O 3.203 -1.126 0.975", "O -2.615 -0.731 -1.853", "O 0.363 1.853 -2.264", "O -0.099 -0.636 -2.361", "H -1.696 1.260 3.301", "H -1.004 -0.678 0.601", "H 1.070 -1.921 0.333", "H 0.553 0.585 2.642", "H 2.487 -2.290 2.333", "H -2.492 -0.491 -0.896", "H -3.113 0.004 -2.244", "H -1.121 -0.689 -2.260", "H 0.303 1.874 -1.257", "H 1.273 2.106 -2.483", "H 0.265 -0.897 -1.443", "H 0.123 0.377 -2.433"], "saddle 4": ["O -0.861 1.385 2.710", "As -1.468 1.589 0.959", "O -1.832 -0.193 0.645", "O 0.150 1.678 0.317", "As 1.916 0.170 0.647", "O 0.704 -1.109 0.037", "O 1.489 0.083 2.398", "O 2.731 -2.351 1.682", "O 3.239 -1.186 0.978", "O -2.695 -0.708 -1.891", "O 0.300 1.774 -2.186", "O -0.106 -0.592 -2.457", "H -1.595 1.153 3.302", "H -0.969 -0.661 0.525", "H 0.995 -1.986 0.351", "H 0.623 0.527 2.586", "H 2.371 -1.960 2.503", "H -2.512 -0.470 -0.945", "H -3.198 0.039 -2.250", "H -1.104 -0.669 -2.364", "H 0.242 1.814 -1.135", "H 1.209 2.011 -2.433", "H 0.249 -0.921 -1.583", "H 0.120 0.583 -2.396"]}, "run_times": ["search by a learned potential (OrbMol-v2) plus a model of solvation (24 atoms): 517 s on 32 vCPUs (AMD EPYC).", "convergence of saddles, with the descents to their ends, by B3LYP-D4 in C-PCM water, in PySCF, 7 runs (24 atoms): 431 to 2,304 s each on 8 vCPUs (AMD EPYC, Intel Xeon).", "relaxation of the lowest candidates by B3LYP-D4 in C-PCM water, in PySCF, 5 runs (24 atoms): 53 to 1,796 s each on 8 vCPUs (AMD EPYC, Intel Xeon).", "vibrations by B3LYP-D4 in C-PCM water, in PySCF, 9 runs (11 to 24 atoms): 98 to 1,447 s each on 16 vCPUs (AMD EPYC).", "search by a learned potential (OrbMol-v2) plus a model of solvation, 2 runs (11 to 13 atoms): 75 to 121 s each on 16 vCPUs (AMD EPYC, Intel Xeon).", "relaxation of the lowest candidates by B3LYP-D4 in C-PCM water, in PySCF, 5 runs (4 to 13 atoms): 19 to 191 s each on 4 vCPUs (AMD EPYC, Intel Xeon).", "vibrations by B3LYP-D4 in C-PCM water, in PySCF, 4 runs (4 to 13 atoms): 13 to 184 s each on 4 vCPUs (AMD EPYC, Intel Xeon).", "search by a learned potential (OrbMol-v2) plus a model of solvation, 3 runs (4 to 8 atoms): 60 to 149 s each on 4 vCPUs (AMD EPYC).", "def2-TZVPD single points in PySCF, in four functionals in SMD water, and in ωB97M-V also in C-PCM and a vacuum, 8 runs (24 atoms): 473 to 669 s each on 8 vCPUs (AMD EPYC).", "def2-TZVPD single points in PySCF, in four functionals in SMD water, and in ωB97M-V also in C-PCM and a vacuum, 5 runs (4 to 13 atoms): 22 to 196 s each on 4 vCPUs (AMD EPYC, Intel Xeon)."]}